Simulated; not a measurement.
{"formula": "Pd2AgAs", "space_group": "P4/mmm", "property": "optical response and colour of a metal", "method": {"name": "r²SCAN", "program": "dft", "known_error": "In our tests on 21 metals, its reflectance near 633 nm missed the measured one by 4 percentage points in the median, but by 19 to 28 in copper, TiN and AuAl₂, and in an earlier test by 38 in VN."}, "notes": ["The spectrum is that of independent particles, without local fields or spin–orbit coupling. The free electrons' damping isn't calculated, but taken as 0.1 eV. The transitions between bands are smeared by 0.1 eV, and their lifetimes, which would smooth peaks and dips, are left out.", "A reflectance is a flat surface's at normal incidence, and the colour is that of its mirror reflection in daylight. They and ε are means over polarisations. The film is free-standing and has that mean ε, and the sunlight is AM1.5G. The sphere is far smaller than the wavelength, and a value for a range is a mean over photon energy.", "r²SCAN puts the filled d bands of Ag too high, so any transitions from them begin too low, in a true metal by some tenths of an eV.", "The lowest plasmon is taken as the first energy at which ε₁ rises through zero with an ε₂ under 2, or under 5 if that zero is sharp. The strongest peak of energy loss can lie far higher. Over 8 eV ε₁ often grazes zero, so the plasmon can be many eV wide, and another zero could have counted. Its energy hasn't been tested against measurement."], "values": {"unscreened_plasma_energy_of_free_electrons_eV": 5.68, "least_unscreened_plasma_energy_over_polarisations_eV": 5.15, "polarisation_of_plasmon_and_onset": "along c", "lowest_plasmon_eV": 15.93, "interband_onset_eV": null, "reflectance_percent": {"450 nm": 52, "550 nm": 56, "633 nm": 63, "650 nm": 64}, "permittivity_at_633_nm": {"ε1": -10, "ε2": 19}, "interband_ε2": {"0.5 eV": 66, "0.75 eV": 43, "1 eV": 20, "1.25 eV": 19, "1.5 eV": 28, "2 eV": 18, "3 eV": 11, "5 eV": 7.5}, "plasmonic_quality_−ε1/ε2_at_633_nm": 0.53, "colour_CIELAB": {"L*": 80, "a*": 3, "b*": 5, "C*": 6}, "sunlight_absorbed_by_an_opaque_piece_percent": 35, "daylight_through_a_10_nm_film_percent": 27, "width_of_hyperbolic_range_eV": 0.0, "absorption_of_a_small_sphere_in_water_um2_per_um3": {"400 to 700 nm": 19, "700 to 1350 nm": 4.7}, "mean_interband_ε2_from_800_to_2500_nm": 32}, "structure": {"cell": {"a": 3.109, "c": 6.617}, "sites": [["Pd", "2g", 0, 0, 0.2743], ["Ag", "1c", 0.5, 0.5, 0], ["As", "1d", 0.5, 0.5, 0.5]], "relaxed_in": "r²SCAN", "starting_structure": "a calculated one from the Alexandria database"}, "ground_state": {"method": "r²SCAN", "program": "dft", "energy_above_hull_meV_per_atom": 112, "magnetic_order": "none"}, "notes_on_the_results": {"notes": ["The free electrons' plasma energy is 5.68 eV (5.1 across c and 6.6 along c). The plasmon is given for light polarised along c, where the crystal conducts best. That polarisation's ε₁ first rises through zero at 2.42 eV, but with an ε₂ of 8.8 that is too damped to count as a plasmon. The lowest zero that is sharp, or has little loss, is the plasmon at 15.93 eV.", "Up to 8 eV, the mean ε₂ of the transitions between bands has a local peak of 29 at 1.6 eV. For light polarised along c, the ε₂ of the transitions between bands is already over 1 at 0.3 eV, the lowest energy that is looked at, so no onset is given. A clear window, in which it stays under 1 just above the plasmon, is looked for only where the plasmon lies under 5 eV.", "At 633 nm, by axis, ε is −13 + 24i across c and −3.9 + 8.8i along c. Depending on the polarisation, it reflects 68% across c and 52% along c, a contrast of 17 points by the unrounded values.", "The absorption of a small sphere of it in water has no strong, clear peak between 0.5 and 5 eV, but rises to 61 μm² per μm³ by 5 eV. The sphere's plasmon needs ε₁ near −3.5 and a small ε₂.", "From 2.43 eV to 4.34 eV, ε₁ is negative for one polarisation and positive for another, and that is the widest of several such stretches. But to count as hyperbolic it has to be larger in size than ε₂ in both, and no such range is 0.05 eV wide. Within that stretch it comes nearest at 2.92 eV, where ε is −6.5 + 12i across c and 2.1 + 9.8i along c."]}, "run_times": {"this_property": ["r²SCAN single point with independent-particle optics (4 atoms, 968 k-points, 484-point k-mesh for the optics, 66 bands, k·p interpolation between the k-points): 81 s on 4 vCPUs (Intel Xeon)."]}}